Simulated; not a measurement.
{"formula": "Cs2CdSnF6", "space_group": "P4/mmm", "property": "Bader charges", "method": {"name": "r²SCAN, with Bader's analysis of the density", "program": "our DFT code", "known_error": "In our tests on over 100 crystals, our DFT code's and VASP's mean charges of an element differed by 0.01 e in the median, and by about 0.3 e at most, in perchlorates, where our DFT code's match a calculation with all the electrons."}, "notes": ["A Bader charge is not an oxidation state: in a salt it's usually smaller, and in an alloy it also counts how the atoms share the space.", "Our own script averages the atoms' charges, and gives any maximum of the density on a bond between two like atoms of a non-metal or metalloid to those atoms.", "The values leave out spin–orbit coupling.", "The remaining notes are on the crystal's structure and ground state.", "The gap of a halide in r²SCAN is typically 25 to 35% too narrow, by our tests."], "structure": {"cell": {"a": 4.616, "c": 9.204}, "sites": [["Cs", "2g", 0, 0, 0.2374], ["Cd", "1c", 0.5, 0.5, 0], ["Sn", "1d", 0.5, 0.5, 0.5], ["F", "2e", 0, 0.5, 0.5], ["F", "2f", 0, 0.5, 0], ["F", "2h", 0.5, 0.5, 0.2374]], "relaxed_in": "r²SCAN", "starting_structure": "a calculated one from the Alexandria database"}, "values": {"mean_charges_e": {"Cs": 0.91, "Cd": 1.48, "Sn": 1.66, "F": -0.83}, "mean_basin_volumes_Å3": {"Cs": 33.9, "Cd": 14.4, "Sn": 18.2, "F": 15.9}}, "ground_state": {"method": "r²SCAN", "program": "our DFT code", "energy_above_hull_meV_per_atom": 75, "magnetic_order": "none"}, "run_times": {"this_property": ["Our DFT code, r²SCAN single point with Bader charges (10 atoms, 192 k-points): 14 s on 4 vCPUs (Intel Xeon)."]}}